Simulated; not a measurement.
{"formula": "CaCu3Ga5", "space_group": "Cmcm", "property": "Bader charges", "method": {"name": "r²SCAN, with Bader's analysis of the density", "program": "our DFT code", "known_error": "In our tests on over 100 crystals, our DFT code's and VASP's mean charges of an element differed by 0.01 e in the median, and by about 0.3 e at most, in perchlorates, where our DFT code's match a calculation with all the electrons."}, "notes": ["Sites are numbered by element in the order of the structure's list, and are given only where an element's atoms differ by 0.05 e or more.", "A Bader charge is not an oxidation state: in a salt it's usually smaller, and in an alloy it also counts how the atoms share the space.", "Our own script averages the atoms' charges, and gives any maximum of the density on a bond between two like atoms of a non-metal or metalloid to those atoms.", "Electrons between the atoms, as in an electride, count as an atom's unless the density has a maximum there."], "values": {"mean_charges_e": {"Ca": 1.45, "Cu": -0.49, "Ga": 0.0}, "charges_of_unlike_sites_e": {"Ga1": 0.08, "Ga2": 0.02, "Ga3": -0.05}, "mean_basin_volumes_Å3": {"Ca": 15.6, "Cu": 17.0, "Ga": 17.4}}, "structure": {"cell": {"a": 3.935, "b": 12.31, "c": 12.693}, "sites": [["Ca", "4c", 0, 0.1561, 0.25], ["Cu", "4c", 0, 0.8677, 0.25], ["Cu", "8f", 0, 0.3905, 0.5419], ["Ga", "4a", 0, 0, 0], ["Ga", "8f", 0, 0.2007, 0.57], ["Ga", "8f", 0, 0.4459, 0.1524]], "relaxed_in": "r²SCAN", "starting_structure": "a calculated one from the Alexandria database"}, "ground_state": {"method": "r²SCAN", "program": "our DFT code", "energy_above_hull_meV_per_atom": 89, "magnetic_order": "none"}, "run_times": {"this_property": ["Our DFT code, r²SCAN single point with Bader charges (18 atoms, 324 k-points): 23 s on 16 vCPUs (AMD EPYC)."]}}